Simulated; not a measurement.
{"formula": "Li(H2SeO3)(HSeO3)", "space_group": "Pc", "property": "orbital make-up of the electronic states", "method": {"name": "r²SCAN, with Löwdin's projections of the states", "program": "our DFT code", "known_error": "In our tests on 61 crystals, our DFT code and VASP agreed within 0.05 eV on a centre and 1 point on a share nine times in ten, but another choice of orbitals often changes a share by 10 to 60% of itself, and typically moves a centre by 0.1 eV, or by 0.3 for an early metal's d and 0.7 for a metal's p."}, "notes": ["Our DFT code projects the states on free atoms' orbitals, made orthogonal by Löwdin's method, and our own script averages over energy, so counts and shares are approximate.", "A shell's centre is the mean energy of the middle 80% of its filled states, over all its element's atoms, and its marks are the means around their 10% and 90% points. Its count includes its share of the bonds, so a formally empty shell has one too.", "Energies are from the valence-band top, and states are counted down to −12 eV. A shell may have gaps between its marks, so its centre is a mean and needn't be a level. Weight in a distant band can pull a mark far out, and the centre too.", "The shares of the highest filled and the lowest empty state are means over any states that are degenerate with them. Those within 0.3 eV can differ, since a flatter band nearby can outweigh that state.", "The rest of the states lies in shells that aren't named, such as most elements' outer s, or in no orbital, as between the atoms. Most metals' empty p shells aren't projected on, so their neighbours' counts and shares take in part of that weight.", "These states are calculated without spin–orbit coupling, which would split Se 4p.", "The remaining notes are on the crystal's structure and ground state.", "The gap in r²SCAN is typically 20 to 30% too narrow, by our tests."], "caution": "Some of these results are doubtful; see the notes after them.", "values": {"filled_shells": {"H 1s": {"electrons_per_atom": 0.4, "centre_eV": -6.92, "lower_mark_eV": -11.5, "upper_mark_eV": -2.9}, "Se 4p": {"electrons_per_atom": 2.2, "centre_eV": -4.71, "lower_mark_eV": -7.7, "upper_mark_eV": -1.4}, "O 2p": {"electrons_per_atom": 4.9, "centre_eV": -2.93, "lower_mark_eV": -7.2, "upper_mark_eV": -0.7}}, "shares_within_0.3_eV_of_the_valence_band_top_percent": {"O 2p": 75, "Se 4p": 13, "the rest": 12}, "shares_within_0.3_eV_of_the_conduction_band_bottom_percent": {"Se 4p": 55, "O 2p": 24, "H 1s": 3, "the rest": 19}, "shares_of_the_highest_filled_state_percent": {"O 2p": 76, "Se 4p": 12, "the rest": 11}, "shares_of_the_lowest_empty_state_percent": {"Se 4p": 53, "O 2p": 23, "H 1s": 3, "the rest": 20}}, "structure": {"cell": {"a": 5.46, "b": 7.935, "c": 7.137, "beta": 122.91}, "sites": [["Li", "2a", 0, 0.2395, 0], ["H", "2a", 0.0072, 0.392, 0.6063], ["H", "2a", 0.4996, 0.2269, 0.5605], ["H", "2a", 0.9039, 0.1485, 0.3317], ["Se", "2a", 0.33, 0.1008, 0.7752], ["Se", "2a", 0.6149, 0.3935, 0.2282], ["O", "2a", 0.0764, 0.0247, 0.5226], ["O", "2a", 0.171, 0.2724, 0.8038], ["O", "2a", 0.4164, 0.2904, 0.3009], ["O", "2a", 0.5792, 0.2045, 0.7204], ["O", "2a", 0.8094, 0.2291, 0.1973], ["O", "2a", 0.9015, 0.4801, 0.4811]], "relaxed_in": "r²SCAN", "starting_structure": "a measured one, of the deuterated compound, from the Crystallography Open Database"}, "ground_state": {"method": "r²SCAN", "program": "our DFT code", "energy_above_hull_meV_per_atom": 0, "magnetic_order": "none"}, "notes_on_the_results": {"notes": ["What a shell has below the lowest energy that is counted, as in the 2s bands of N, O and F, is left out, so its count can be short. That limit may run through a band here, so the marks and centres of H 1s may depend on it."]}, "run_times": {"this_property": ["Our DFT code, r²SCAN single point with density of states (24 atoms, 100 k-points, 770-point k-mesh for the density of states): 53 s on 16 vCPUs (AMD EPYC)."]}}